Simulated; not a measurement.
{"formula": "Ag2Al2GeO6", "space_group": "C2/m", "property": "Seebeck coefficient against doping and temperature", "of": {"carriers": "electrons"}, "method": {"name": "Boltzmann equation at a constant relaxation time, on r²SCAN's bands with spin–orbit coupling", "program": "The DFT code and BoltzTraP2 26.3.1", "known_error": "In our only tests with gaps over 1 eV in r²SCAN, on three oxides and TiCoSb, whose gaps reach 2.2 eV, it fell short of all 14 measured coefficients, typically by a third."}, "notes": ["BoltzTraP2 interpolated the bands from 281 k-points that symmetry leaves distinct, and misses further points near the edges by about 1 meV.", "Each mass is that of one parabolic band with as many electrons and the same conductivity or Seebeck coefficient.", "The values without an axis are for grains of all orientations side by side. In so low a symmetry the axes are the conductivity's principal ones, which are found anew at each doping and temperature.", "While one sign of carrier conducts, the coefficient depends on how the relaxation time changes with energy, and not on its length. The second set of values has scattering in proportion to the density of states, which in doped crystals missed measurements by more, nearly always falling short, and sometimes had the wrong sign.", "The highest power factor is sought among the dopings of 10¹⁷ to 10²¹ per cm³ that give the coefficient the carriers' own sign, and leave the Fermi level within 0.5 eV of the gap.", "Doping only moves the Fermi level in the static crystal's bands, which is crude at 10²¹ per cm³. Phonon drag and polarons are left out, and whether the crystal can be so doped or so heated isn't calculated.", "The remaining notes are on the crystal's structure and ground state.", "r²SCAN puts Cu's and Ag's filled d levels too high, so such a compound's gap is typically 0.8 to 1.5 eV too narrow, and can close."], "caution": "Some of these results are doubtful; see the notes after them.", "values": {"net_doping_per_cm3": [1e+18, 1e+19, 1e+20, 1e+21], "seebeck_coefficient_microvolt_per_K": {"300 K": [-420, -228, -78, null], "600 K": [-512, -316, -139, null], "900 K": [-568, -371, -185, null]}, "seebeck_coefficient_with_scattering_by_density_of_states_microvolt_per_K": {"300 K": [-368, -182, -49, null], "600 K": [-460, -265, -96, null], "900 K": [-512, -316, -134, null]}, "seebeck_coefficient_by_axis_microvolt_per_K": {"best conducting": {"300 K": [-422, -230, -80, null], "600 K": [-515, -319, -142, null], "900 K": [-571, -374, -188, null]}, "second": {"300 K": [-418, -227, -76, null], "600 K": [-509, -313, -136, null], "900 K": [-564, -366, -181, null]}, "third": {"300 K": [-419, -227, -76, null], "600 K": [-510, -314, -137, null], "900 K": [-564, -367, -181, null]}}, "conductivity_over_relaxation_time_1e18_per_ohm_m_s": {"300 K": [0.052, 0.52, 5.0, null], "600 K": [0.05, 0.5, 4.8, null], "900 K": [0.048, 0.48, 4.6, null]}, "conductivity_over_relaxation_time_by_axis_1e18_per_ohm_m_s": {"best conducting": {"300 K": [0.084, 0.83, 8.1, null], "600 K": [0.081, 0.81, 7.9, null], "900 K": [0.079, 0.79, 7.7, null]}, "second": {"300 K": [0.037, 0.37, 3.4, null], "600 K": [0.035, 0.35, 3.3, null], "900 K": [0.033, 0.33, 3.1, null]}, "third": {"300 K": [0.037, 0.36, 3.4, null], "600 K": [0.035, 0.34, 3.3, null], "900 K": [0.033, 0.32, 3.1, null]}}, "fermi_level_above_the_conduction_band_bottom_eV": {"300 K": [-0.06, 0.01, 0.13, null], "600 K": [-0.18, -0.05, 0.11, null], "900 K": [-0.32, -0.14, 0.08, null]}, "conductivity_mass_in_electron_masses": {"300 K": [0.54, 0.54, 0.57, null], "600 K": [0.56, 0.56, 0.59, null], "900 K": [0.59, 0.59, 0.61, null]}, "seebeck_mass_in_electron_masses": {"300 K": [0.57, 0.57, 0.58, null], "600 K": [0.58, 0.58, 0.59, null], "900 K": [0.59, 0.59, 0.6, null]}, "highest_power_factor_over_relaxation_time_1e10_W_per_m_K2_s": {"300 K": 3.4, "600 K": 9.4, "900 K": 17}, "doping_at_that_power_factor_per_cm3": {"300 K": 4e+19, "600 K": 1e+20, "900 K": 2e+20}, "seebeck_coefficient_at_that_power_factor_microvolt_per_K": {"300 K": -128, "600 K": -130, "900 K": -135}, "gap_of_these_bands_eV": 1.96}, "structure": {"cell": {"a": 4.938, "b": 8.585, "c": 7.093, "beta": 119.51}, "sites": [["Ag", "4g", 0, 0.3329, 0], ["Al", "4h", 0, 0.3378, 0.5], ["Ge", "2c", 0, 0, 0.5], ["O", "4i", 0.2179, 0, 0.3482], ["O", "8j", 0.2762, 0.1683, 0.6581]], "relaxed_in": "r²SCAN", "starting_structure": "a calculated one from the Alexandria database"}, "ground_state": {"method": "r²SCAN", "program": "dft", "energy_above_hull_meV_per_atom": 50, "magnetic_order": "none"}, "notes_on_the_results": {"notes": ["The bands have a gap of 1.96 eV, against a gap of 1.97 eV without spin–orbit coupling.", "Within 0.3 eV of their bottom, the conduction bands have minima at Γ (one valley).", "A null Seebeck coefficient at one doping is where the Fermi level would lie over 0.5 eV beyond the gap, which wasn't calculated.", "The remaining notes are on the crystal's structure and ground state.", "The crystal's relaxation moved far from the starting structure."]}, "run_times": {"this_property": ["r²SCAN+SOC single point with band energies, 3 runs (11 atoms, 80 k-points): from 9 s (bands at 47 k-points) to 22 s (bands at 98 k-points) on 16 vCPUs (Intel Xeon), summing to 50 s.", "BoltzTraP2, band interpolation and Boltzmann transport (11 atoms, 3 bands, 281 irreducible k-points): 5 s on 4 vCPUs (AMD EPYC).", "BoltzTraP2, band interpolation and search for valleys (11 atoms, 3 bands, 281 irreducible k-points): 4 s on 4 vCPUs (AMD EPYC).", "Together these used 14 vCPU-minutes."]}}